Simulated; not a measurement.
{"formula": "Ti6Si2P", "space_group": "P-62m", "property": "orbital make-up of the electronic states", "method": {"name": "r²SCAN, with Löwdin's projections of the states", "program": "our DFT code", "known_error": "In our tests on 61 crystals, our DFT code and VASP agreed within 0.05 eV on a centre and 1 point on a share nine times in ten, but another choice of orbitals often changes a share by 10 to 60% of itself, and typically moves a centre by 0.1 eV, or by 0.3 for an early metal's d and 0.7 for a metal's p."}, "notes": ["Our DFT code projects the states on free atoms' orbitals, made orthogonal by Löwdin's method, and our own script averages over energy, so counts and shares are approximate.", "A shell's centre is the mean energy of the middle 80% of its filled states, over all its element's atoms, and its marks are the means around their 10% and 90% points. Its count includes its share of the bonds, so a formally empty shell has one too.", "Energies are from the Fermi level, and states are counted down to −17 eV. A shell may have gaps between its marks, so its centre is a mean and needn't be a level. Weight in a distant band can pull a mark far out, and the centre too.", "Densities of states are of both spins, and are converged to about 5%, except beside narrow peaks and in dips. Those at the Fermi level are averaged over about 0.1 eV, so beside a steep edge they take in its tail.", "The rest of the states lies in shells that aren't named, such as most elements' outer s, or in no orbital, as between the atoms. Most metals' empty p shells aren't projected on, so their neighbours' counts and shares take in part of that weight."], "structure": {"cell": {"a": 6.777, "c": 3.46}, "sites": [["Ti", "3f", 0.2542, 0, 0], ["Ti", "3g", 0.5987, 0, 0.5], ["Si", "2c", "1/3", "2/3", 0], ["P", "1b", 0, 0, 0.5]], "relaxed_in": "r²SCAN", "starting_structure": "a calculated one, made by putting other elements into a structure from the Materials Project or the Crystallography Open Database and relaxing it with the learned potential PET-OMat"}, "values": {"filled_shells": {"Ti 3d": {"electrons_per_atom": 3.0, "centre_eV": -1.65, "lower_mark_eV": -4.9, "upper_mark_eV": -0.5}, "Si 3p": {"electrons_per_atom": 3.2, "centre_eV": -2.99, "lower_mark_eV": -4.8, "upper_mark_eV": -1.5}, "P 3p": {"electrons_per_atom": 3.8, "centre_eV": -4.55, "lower_mark_eV": -5.6, "upper_mark_eV": -2.9}}, "states_at_the_fermi_level_per_eV_per_atom": 0.34, "mean_states_per_eV_per_atom_in_ranges_from_the_fermi_level": {"−1.5 to 0 eV": 0.98, "−0.3 to 0 eV": 0.39, "0 to 0.3 eV": 0.33, "0 to 1.5 eV": 0.74}, "shares_at_the_fermi_level_percent": {"Ti 3d": 89, "Si 3p": 5, "P 3p": 1, "the rest": 6}, "states_at_the_fermi_level_per_eV_per_atom_of_its_element": {"Ti 3d": 0.45, "Si 3p": 0.079, "P 3p": 0.017}}, "ground_state": {"method": "r²SCAN", "program": "our DFT code", "energy_above_hull_meV_per_atom": 0, "magnetic_order": "none"}, "notes_on_the_results": {"notes": ["Within 1.5 eV of the Fermi level the density of states, per eV and atom and averaged over about 0.1 eV, is highest (1.62) at −1.05 eV. It stays above half of that from −1.38 to −0.48 eV. Within 1.5 eV of the Fermi level it is lowest (0.34) at the Fermi level."]}, "run_times": {"this_property": ["Our DFT code, r²SCAN single point with density of states (9 atoms, 360 k-points, 2,299-point k-mesh for the density of states): 63 s on 4 vCPUs (AMD EPYC)."]}}